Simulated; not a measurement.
{"formula": "BaMoO4", "space_group": "I4_1/a", "property": "a first look at the mean thermal expansion and, from orthorhombic up, each axis's", "method": {"name": "quasi-harmonic phonons in a learned potential, starting from the crystal as relaxed in r²SCAN", "program": "the learned potential PET-OMAD", "settings": {"potential": "PET-OMAD"}, "run_in": "PET-OMAD", "by_quantity": ["bulk modulus: PET-OMAD, Reuss's bound at 300 K, on a structure that the potential relaxed and DFT didn't", "Grüneisen parameter: PET-OMAD, quasi-harmonic to first order, on a structure that the potential relaxed and DFT didn't, at 300 K", "heat capacity: PET-OMAD, quasi-harmonic to first order, at constant pressure, on a structure that the potential relaxed and DFT didn't, at 300 K", "linear thermal expansion: PET-OMAD, quasi-harmonic to first order, on a structure that the potential relaxed and DFT didn't, at 300 K; a mean over directions"], "in_general": "The potential, not DFT, relaxes the crystal, whose phonons are calculated with it pulled and pushed. Grüneisen's relation gives the expansion, at the volume of 0 K. A potential's phonons can change erratically with strain. Which axis expands most is often wrong. The potential gives the forces and stresses. Our own scripts relax the crystal and take its compliance and force constants by finite differences, phonopy interpolates those, and the scripts sum over the modes.", "caveats": ["In our test PET-OMAD ranked the axes rightly for only 11 of 22 crystals. It leaves out electrons, spins, defects, melting and other changes of phase, and any anharmonicity beyond the modes' shift with strain.", "This first-order formula was chosen here over the full quasi-harmonic one because it matched measured expansions better, and this crystal may have been among those compared."]}, "caution": "Some of these results are doubtful; see the notes after them.", "structure": {"origin_choice": 2, "cell": {"a": 5.615, "c": 12.761}, "sites": [["Ba", "4a", 0, 0.25, 0.125], ["Mo", "4b", 0, 0.25, 0.625], ["O", "16f", 0.1209, 0.0177, 0.7025]], "relaxed_in": "r²SCAN", "starting_structure": "a measured one from the Crystallography Open Database"}, "values": {"mean_linear_thermal_expansion_at_300_K_by_a_learned_potential_in_10⁻⁶/K": 14.4, "mean_linear_thermal_expansion_from_300_to_1000_K_by_a_learned_potential_in_10⁻⁶/K": null, "mean_Grüneisen_parameter_at_300_K_by_a_learned_potential": 1.3, "thermal_pressure_coefficient_at_300_K_by_a_learned_potential_in_MPa/K": 2.55, "Reuss_bulk_modulus_at_300_K_by_a_learned_potential_in_GPa": "57.9 (and 59.4 at 0 K without vibrations)", "heat_capacity_at_constant_pressure_at_300_K_by_a_learned_potential_in_J/(K·mol_of_atoms)": 19.9, "thermal_expansion_along_a_at_300_K_by_a_learned_potential_in_10⁻⁶/K": 5.9, "thermal_expansion_along_b_at_300_K_by_a_learned_potential_in_10⁻⁶/K": 5.9, "thermal_expansion_along_c_at_300_K_by_a_learned_potential_in_10⁻⁶/K": 31.5}, "notes_on_the_results": {"notes": ["Thermal expansion, quasi-harmonic to first order, in the learned potential PET-OMAD, which learned PBEsol. The potential itself relaxed the crystal, to 16.45 Å³ per atom, and every value here is for that structure, which DFT didn't relax. The phonons are on a dense mesh, with the crystal pulled and pushed a little. The axes are those of its cell in I4_1/a, with a = 5.58 and c = 12.66 Å. The values along them are very unsure: the length of our pulls alone can part two equivalent directions by 10 × 10⁻⁶/K, as it did when hcp Zr was treated as orthorhombic. In our test PET-OMAD ranked the axes rightly for only 11 of 22 crystals. It leaves out electrons, spins, defects, melting and other changes of phase, and any anharmonicity beyond the modes' shift with strain.", "At 300 K the mean linear coefficient is 14.4 × 10⁻⁶/K: 5.9 across c and 31.5 along c. The mean coefficient is 10.5 at 100 K, 13.5 at 200 K, 14.9 at 400 K and 15.2 at 500 K. By 700 K its length along an axis has changed by over 1.7%, beyond which this first-order theory isn't trusted. At face value, and if the crystal stays solid, it gives an average of 15.3 from 300 to 1000 K, which isn't counted as a result. The modes and the stiffness are kept as at 0 K, so a real crystal's coefficient usually rises further when hot.", "At 300 K the coefficient is the mean Grüneisen parameter, 1.30, times the heat capacity, 1.96 J/(K cm³), over three times the bulk modulus, 58.7 GPa by Reuss's bound, all at the volume that zero-point motion gives at 0 K. The first two multiply to the thermal pressure coefficient, by which the pressure rises at fixed volume: 2.55 MPa/K.", "The lowest third of the modes, at 89 cm⁻¹ on average and with 45% of their kinetic energy on Ba, have a Grüneisen parameter of 1.88, and add 8.8 × 10⁻⁶/K to the mean coefficient. For the middle third (234 cm⁻¹, 87% on O) those are 1.09 and 4.6, and for the highest (662 cm⁻¹, 87% on O) 0.47 and 1.1.", "If the cell were held, the thermal pressure would grow by 2.18 across c and 3.01 along c, in MPa/K. The compliances that turn that into strain, at the volume of 0 K, are S₁₁ + S₁₂ = 10.2, S₁₃ = −5.44 and S₃₃ = 18.4 per TPa.", "Zero-point motion changes the static crystal's volume by +0.63%, and warming to 300 K by a further +0.95%. That takes the bulk modulus from the static crystal's 59.4 GPa to 57.9. The heat capacity at 300 K is 19.6 J/(K·mol of atoms) at constant volume, and 19.9 at constant pressure."], "on_the_method": {"caveats": ["The phonons are on a dense mesh, with the crystal pulled and pushed a little. The axes are those of its cell in I4_1/a, with a = 5.58 and c = 12.66 Å. The values along them are very unsure: the length of our pulls alone can part two equivalent directions by 10 × 10⁻⁶/K, as it did when hcp Zr was treated as orthorhombic."]}}, "run_times": {"this_calculation": ["The learned potential PET-OMAD, relaxation (12 atoms): 9 s on 4 vCPUs (AMD EPYC).", "The learned potential PET-OMAD, relaxation, and quasi-harmonic phonons in supercells (12-atom unit cell): 78 s on 4 vCPUs (AMD EPYC).", "Together these used 5.8 vCPU-minutes."]}}